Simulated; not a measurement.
{"formula": "Ba3CeRu2O9", "space_group": "P6_3/mmc", "property": "altermagnetism and spin splitting", "method": {"name": "r²SCAN", "program": "dft", "known_error": "Its classing of a given order agreed with a second analysis for all 137 antiferromagnets in our tests, and r²SCAN overstated the largest splitting by 40% in the one metal that we set against photoemission (Yang et al., arXiv:2405.12575)."}, "notes": ["The remaining notes are on the crystal's structure and ground state.", "r²SCAN can choose the wrong magnetic order, or give one to a crystal that really has none."], "caution": "Some of these results are doubtful; see the notes after them.", "values": {"is_altermagnet": true, "largest_spin_moment_within_a_sphere_μB": 0.78, "wave_type": "d", "mean_splitting_in_the_top_1_eV_of_filled_states_eV": 0.001, "mean_splitting_in_the_bottom_1_eV_of_empty_states_eV": 0.001, "largest_splitting_in_those_filled_states_eV": 0.007, "is_clearly_below_other_sorts_of_order": false, "best_other_order_less_best_altermagnet_meV_per_magnetic_atom": -6.5}, "structure": {"cell": {"a": 5.907, "c": 14.654}, "sites": [["Ba", "2b", 0, 0, 0.25], ["Ba", "4f", "1/3", "2/3", 0.1002], ["Ce", "2a", 0, 0, 0], ["Ru", "4f", "1/3", "2/3", 0.6658], ["O", "6h", 0.5096, 0.0192, 0.25], ["O", "12k", 0.1756, 0.3512, 0.5886]], "relaxed_in": "r²SCAN", "starting_structure": "a measured one from the Crystallography Open Database"}, "ground_state": {"method": "r²SCAN", "program": "dft", "energy_above_hull_meV_per_atom": 0, "magnetic_order": "antiferromagnetic", "kind_of_order_is_decided_in_this_method": false}, "notes_on_the_results": {"notes": ["These values belong to the calculated collinear order, which may well not be the real one, and another order would have others. With no atom moved, an order that alternates from cell to cell lies 6.5 meV per Ru lower than the order that the search found.", "In the calculated order, spins are opposed in all of the Ru–Ru pairs at 2.47 Å. The real crystal's pattern can be another.", "It is an altermagnet, of d-wave type. No translation or inversion takes one spin's atoms to the other's, but a twofold screw rotation does. So the two spins' bands are split, with a sign that changes across two surfaces through Γ. Of the orders that were searched, the best that isn't an altermagnet lies within 1 meV per Ru of it, which is too close to rank. An order that alternates from cell to cell is no altermagnet. For each of the 7 distinct ways to double the cell, the one that is most like this order was also run, with no atom moved from this order's own relaxed structure. The lowest of those, which alternates across the (100) planes, lies 6.5 meV per Ru lower. The energy that is given for the best other order counts the lowest of the doubled cells too.", "The splittings leave out spin–orbit coupling, and are between each band and the same band of the other spin at its k-point. A mean splitting is over a mesh of 251 k-points that is skewed to keep off the planes where symmetry allows no splitting. The largest splitting found in the top 1 eV of the filled states is 0.007 eV, between −0.68 and −0.68 eV from the valence top. Bands are paired in order of energy, which understates a splitting where they cross.", "The remaining notes are on the crystal's structure and ground state.", "The magnetic order is undecided, since the lowest states are too close to rank with confidence.", "A distortion to a lower symmetry shifts atoms by up to 0.05 Å, which is averaged out in the structure that is given.", "Without a U, the gap in r²SCAN of a compound with moments on an open d shell can be several times too narrow.", "The ground state leaves out spin–orbit coupling, which is strong on Ru, and can change or remove the moments, and with them the order and any gap."]}, "run_times": {"this_property": ["r²SCAN single point with band energies (60 atoms, 48 k-points, bands at 125 k-points, spin-polarised): 11 min on 16 vCPUs (AMD EPYC).", "r²SCAN single point, 8 runs (spin-polarised): from 4.6 min (60 atoms, 32 k-points) to 18 min (120 atoms, 16 k-points) on 16 vCPUs (AMD EPYC), summing to 89 min.", "Together these used 27 vCPU-hours."]}}